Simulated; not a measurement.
{"step": "WCp2* + H* → W(Cp)* + CpH*", "abbreviations": {"CpH": "cyclopentadiene, C5H6", "Cp": "cyclopentadienyl, C5H5"}, "face": "W(110)", "about": "Part of a network of reactions for the thermal atomic layer deposition of W on itself. The slab was cut from the crystal at rev-vdW-DF2's lattice (a = 3.172 Å), and is 6.7 Å thick, with its lowest 50% of atoms held. In rev-vdW-DF2's tests of this slab with Cl, CO and an adatom, a finer k-mesh than the energies' moved an energy of adsorption by up to 0.04 eV (2.1%), a wider cell (where the site was the same) by 0.010 eV (0.5%), and more held layers by 0.02 eV (0.8%), where the percentages are of those energies' mean size.", "method": "Plane-wave PAW DFT in our DFT code. rev-vdW-DF2 made the structures and vibrations, from starts that learned potentials proposed, and r²SCAN+rVV10, optB88-vdW and RPBE are single points on those structures. optB88-vdW is close kin to rev-vdW-DF2, so their agreement shows little, and RPBE has no dispersion, so it binds large fragments too weakly. A star marks what is adsorbed. Each fragment is alone in its cell on a clean face, where a film that grows is crowded and rough. Energies are electronic, with no zero-point energy unless they say so. The slab is W100, with its lowest 50 atoms held, in a cell of 1.78 nm² by 25 Å, with a dipole correction. Its k-mesh is 2×2 shifted for structures and 3×3 shifted for energies, which are extrapolated from a Gaussian smearing of 0.2 eV. Each energy had a search for lower electronic states. rev-vdW-DF2's also tested for a magnet, and the other methods have spin only where it found one. Wavenumbers are with the slab held still, so by the reduced mass the stretch of a bond to one of its atoms is too low, by up to about half where that atom is much the lighter. Reactants and products are each at their lowest found, and apart, from runs that aren't among those timed here. Atoms count as bonded within 1.22 times the sum of their covalent radii plus 0.1 Å, and hollows of different stacking aren't told apart.", "search": "The learned potential PET-MAD began 32 scans, and refined the lowest. Another learned potential climbed from 32 copies of the lowest tops. DFT tried 1 of the lowest paths, and a lower one may exist. Moves between sites and conformers are taken to be faster than the step. One calculator jumped between all these structures, which is the likely cause of any warning on its trajectory's energy.", "known_errors": ["Against 15 barriers of small molecules on Ru, Rh, Ir and NiAl, derived from measurements (three are those of functionals that match molecular beams, one of them RPBE), the mean absolute error was 0.41 eV (46% of the mean size) in rev-vdW-DF2, 0.50 (55%) in r²SCAN+rVV10, 0.35 (39%) in optB88-vdW and 0.16 (18%) in RPBE. On average rev-vdW-DF2 put the 7 from the gas 0.56 eV (77%) too low, the 5 splittings on the surface 0.29 eV (31%) too low and the 3 recombinations 0.28 eV (22%) too high. In rev-vdW-DF2, 29 differences between them of over 0.2 eV (0.87 on average) were 58% off, and 86% had the right sign. So rev-vdW-DF2 missed our pass mark (0.2 eV and 25%, with differences under 50% off and 85% right in sign). RPBE met it. Trends between faces are barely tested. No measured case had a halogen, a precursor or a large ligand, or was on Mo or a silicide.", "In all 26 whole reactions that were checked against tabulated enthalpies (of metal halides, carbonyls and RuO₄), all four methods put the way from the gaseous precursor to the film too far uphill, by a mean 1.6 to 1.9 eV a molecule (47% to 57% of the mean size). Their spread doesn't show this error, and how it's shared among the steps is unknown.", "A random 162 steps were searched again on PET-MAD alone, about three times as hard and from another seed. In rev-vdW-DF2 its top was over 0.1 eV lower (about 14% of a typical barrier) in 24, and that much higher in 11. Only 10 of the lower ones were converged saddles that lead to the products, and those were at most 0.5 eV lower.", "As a test of the program alone, VASP made r²SCAN+rVV10 single points on the same structures for 1099 steps of smaller fragments without spin. Its barriers differed from our DFT code's by a mean 0.004 eV (0.6% of their mean size), and by at most 0.03."], "outcome": "The top is a saddle that was converged on DFT's forces, with a negative curvature along its mode. DFT relaxations from its two sides gave the structures before and after it. Those could stop at 0.05 eV/Å, so either may be a shelf and no true minimum. It's the highest point of a path of several stages, not all of which DFT followed.", "top_above_the_reactants_eV": {"rev-vdW-DF2": 1.95, "r²SCAN+rVV10": 2.19, "optB88-vdW": 1.76, "RPBE": 1.73, "range": "0.46 eV, 24% of their mean size (0.43 eV without RPBE)"}, "reaction_energy_eV": {"rev-vdW-DF2": 0.73, "r²SCAN+rVV10": 0.78, "optB88-vdW": 0.56, "RPBE": 0.26, "range": "0.52 eV, 89% of their mean size (0.22 eV without RPBE)", "signs": "agree"}, "rates": {"about": "By transition-state theory, at kT/h over the highest in free energy of the top and the two sides, with no tunnelling, diffusion or count of equivalent paths. Where two fragments meet, a constant is per site, and is to be multiplied by both coverages. The adsorbate's atoms vibrate harmonically on a rigid slab, with imaginary modes and those under 50 cm⁻¹ raised to that, which understates the entropy of what is loosely bound.", "°C": [200, 300, 400], "forward": {"rev-vdW-DF2_zero_point_change_to_the_top_eV": 0.15, "rev-vdW-DF2_prefactor_over_the_top_at_300_°C_per_s": "5.6e+12", "log10_rate_constant_per_s": {"rev-vdW-DF2": [-9.7, -5.8, -3.0], "r²SCAN+rVV10": [-12.2, -7.9, -4.8], "optB88-vdW": [-7.6, -4.1, -1.6], "RPBE": [-7.3, -3.8, -1.4], "range": [4.9, 4.1, 3.4], "range_without_RPBE": [4.6, 3.8, 3.2]}}, "backward": {"rev-vdW-DF2_zero_point_change_to_the_top_eV": -0.05, "rev-vdW-DF2_prefactor_over_the_top_at_300_°C_per_s": "1.1e+12", "log10_rate_constant_per_s": {"rev-vdW-DF2": [-0.5, 1.7, 3.3], "r²SCAN+rVV10": [-2.5, 0.0, 1.8], "optB88-vdW": [-0.2, 1.9, 3.5], "RPBE": [-3.2, -0.5, 1.4], "range": [3.0, 2.4, 2.1], "range_without_RPBE": [2.3, 1.9, 1.7]}}}, "in_rev-vdW-DF2": {"apart": {"WCp2*": "W to 4 W; C to 1 W (×4); C to 2 W; C to 3 W", "H*": "H to 3 W", "W(Cp)*": "W to 4 W", "CpH*": "C to 2 W (×2); C to 1 W (×2); H to 1 W"}, "along_the_path": {"before": {"eV_against_the_top_on_the_structures_mesh": -0.67, "parting_W1–C20_Å": 2.26, "forming_C18–H22_Å": 1.1, "bonded": "W to 3 W; C to 3 W; C to 2 W; C to 1 W (×2)"}, "top": {"eV_against_the_top_on_the_structures_mesh": 0.0, "parting_W1–C20_Å": 2.85, "forming_C18–H22_Å": 1.1, "bonded": "W to 4 W; C to 3 W; C to 2 W; C to 1 W (×2)"}, "after": {"eV_against_the_top_on_the_structures_mesh": -0.93, "parting_W1–C20_Å": 4.12, "forming_C18–H22_Å": 1.1, "bonded": "W to 4 W; C to 3 W; C to 2 W; C to 1 W (×2)"}}, "at_the_top": {"bonds_to_the_slab_Å": {"W1–W(s)": [2.52, 2.56, 2.96, 3.35], "C12–W(s)": [2.31, 2.47, 2.65], "C14–W(s)": [2.25, 2.42], "C16–W(s)": [2.19], "C20–W(s)": [2.21]}, "own_bonds_Å": {"W1–C2": 2.36, "W1–C4": 2.39, "C2–C4": 1.42, "W1–C6": 2.4, "C4–C6": 1.43, "W1–C8": 2.37, "C6–C8": 1.42, "W1–C10": 2.34, "C2–C10": 1.43, "C8–C10": 1.44, "C12–C14": 1.53, "C14–C16": 1.5, "C16–C18": 1.53, "C12–C20": 1.53, "C18–C20": 1.53}, "bader_charge_e": -1.06, "bader_charges_e": {"W1": 0.56, "C2": -0.14, "C4": -0.14, "C6": -0.14, "C8": -0.12, "C10": -0.18, "C12": -0.4, "C14": -0.38, "C16": -0.26, "C18": 0.06, "C20": -0.31}, "work_function_eV": {"clean": 5.04, "with_it": 4.21}, "d_band_centre_of_the_bonded_atoms_when_clean_eV": 0.01, "largest_move_of_a_slab_atom_Å": 0.22, "wavenumbers_cm-1": "88i 52 57 69 109 124 145 147 210 264 271 293 305 340 373 404 445 559 565 641 658 706 739 774 780 802 807 817 833 864 869 879 881 910 950 983 984 987 999 1028 1039 1045 1095 1106 1114 1126 1160 1221 1236 1262 1330 1343 1397 1404 1428 2797 2841 2867 2899 2916 2999 3059 3128 3143 3151 3155", "structure_Å": "W1 0.00 0.00 2.00; C2 1.55 0.17 3.77; H3 2.45 -0.44 3.76; C4 0.31 -0.17 4.37; H5 0.09 -1.11 4.88; C6 -0.61 0.90 4.14; H7 -1.65 0.93 4.46; C8 0.07 1.91 3.40; H9 -0.34 2.87 3.10; C10 1.41 1.46 3.17; H11 2.21 2.05 2.72; C12 -2.94 -2.74 1.83; H13 -2.40 -3.61 2.27; C14 -4.47 -2.74 1.95; H15 -4.96 -3.56 2.50; C16 -4.88 -1.35 2.35; H17 -5.81 -1.29 2.93; C18 -3.67 -0.69 3.00; H19 -3.67 -0.88 4.09; C20 -2.47 -1.38 2.35; H21 -1.60 -1.52 3.01; H22 -3.66 0.41 2.86; W(s) 1.89 1.26 0.09; W(s) -2.50 -1.22 0.14; W(s) -0.82 1.39 0.01; W(s) 0.12 -1.40 -0.09; W(s) -4.50 -3.89 0.02; W(s) -1.73 -3.89 0.01; W(s) -5.39 -1.31 0.22"}}, "notes": ["Whatever has over nine atoms other than H is in a wider cell than the rest. Each energy is taken against its own cell's clean slab."], "doubts": ["Some of these results are doubtful; see the notes after them."], "notes_on_the_results": {"doubts": ["WCp2* has a ring that lies on the slab, and holds its W by only one carbon, so it's well on the way to splitting."]}, "run_times": ["a search for a fragment's poses with the learned potential PET-MAD (121 atoms): 805 s on 16 vCPUs (AMD EPYC).", "a search for a step's saddles with the learned potential PET-MAD (122 atoms): 2,047 s on 16 vCPUs (AMD EPYC).", "rev-vdW-DF2 search for a saddle and its ends in our DFT code, with the learned potential PET-MAD choosing the steps (122 atoms): 2,473 s on 16 vCPUs (AMD EPYC).", "rev-vdW-DF2 relaxation of a slab in our DFT code (100 atoms): 89 s on 16 vCPUs (AMD EPYC).", "rev-vdW-DF2 single point on a slab in our DFT code, with a search for lower electronic states, 3 runs (100 to 122 atoms): 66 to 1,211 s each on 16 vCPUs (AMD EPYC, Intel Xeon).", "r²SCAN+rVV10 single point on a slab in our DFT code, with a search for lower electronic states, 2 runs (100 to 122 atoms): 385 to 650 s each on 16 vCPUs (AMD EPYC, Intel Xeon).", "optB88-vdW single point on a slab in our DFT code, with a search for lower electronic states, 2 runs (100 to 122 atoms): 130 to 533 s each on 16 vCPUs (AMD EPYC, Intel Xeon).", "RPBE single point on a slab in our DFT code, with a search for lower electronic states, 2 runs (100 to 122 atoms): 159 to 286 s each on 16 vCPUs (Intel Xeon).", "searches for saddles and their ends with a learned potential, and not DFT (122 atoms): 12 s on one shared H100.", "rev-vdW-DF2 force constants of an adsorbate by finite differences in our DFT code, 4 runs (122 atoms): 1,744 to 4,433 s each on 16 vCPUs (AMD EPYC, Intel Xeon)."]}